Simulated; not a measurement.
{"formula": "PSe", "space_group": "C2/m", "property": "spin–orbit splittings at the band edges", "method": {"name": "r²SCAN with spin–orbit coupling", "program": "dft", "known_error": "In our tests on 11 semiconductors with no atom heavier than tellurium, r²SCAN's split-off energies were typically 5% under the measured ones (in Carrier and Wei, arXiv:cond-mat/0403409), while its gaps are usually too narrow, and its spin splittings have had only one test against measurement (Sakano et al., arXiv:1205.3005)."}, "notes": ["The bands, and so the gap, were made self-consistent with spin–orbit coupling, with no atom moved.", "The crystal has an inversion, which with time reversal keeps every level twofold, so no band's spins are split.", "Coordinates of k are in the reciprocal axes of the conventional cell."], "caution": "The crystal's structure or ground state is in some doubt; see the notes after the results.", "values": {"r²SCAN_gap_without_the_coupling_eV": 0.87, "r²SCAN_gap_with_the_coupling_eV": 0.86, "valence_top_at": "near k = (1, 0.08, 0)", "conduction_bottom_at": "zone-boundary point k = (1, 0, −0.5)", "valence_spin_splitting_meV": 0, "valence_spin_splitting_coefficient_α_eV_Å": 0, "conduction_spin_splitting_meV": 0, "conduction_spin_splitting_coefficient_α_eV_Å": 0}, "structure": {"cell": {"a": 10.978, "b": 3.355, "c": 5.459, "beta": 94.65}, "sites": [["P", "4i", 0.0089, 0, 0.2049], ["Se", "4i", 0.3463, 0, 0.7641]], "relaxed_in": "r²SCAN+rVV10", "starting_structure": "a calculated one from the Alexandria database"}, "ground_state": {"method": "r²SCAN+rVV10", "program": "dft", "energy_above_hull_meV_per_atom": 54, "magnetic_order": "none"}, "notes_on_the_results": {"notes": ["Without the coupling, neither edge is a threefold level that lies clear of the other bands, so no split-off energy is given.", "The remaining notes are on the crystal's structure and ground state.", "The crystal lies 54 meV per atom above another structure of this formula, one from the Materials Project in space group P2_1/c.", "At its size, the gap in r²SCAN+rVV10 is typically 20 to 40% too narrow, by our tests, and can be under half the real one."]}, "run_times": {"this_property": ["r²SCAN single point, 2 runs (4 atoms): 6 s (120 k-points) and 10 s (432 k-points) on 4 vCPUs (Intel Xeon).", "r²SCAN single point with band energies, 3 runs (4 atoms, 216 k-points): from 7 s (bands at 29 k-points) to 12 s (bands at 37 k-points) on 4 vCPUs, summing to 30 s.", "r²SCAN+SOC single point with band energies (4 atoms, 162 k-points, with a search for the band edges over many further k-points): 5 s on 16 vCPUs (AMD EPYC).", "Together these used 4.4 vCPU-minutes."]}}